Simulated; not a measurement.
{"formula": "CrMn3Rh12", "space_group": "P4/mmm", "property": "plasma frequency and Fermi velocity", "method": {"name": "r²SCAN", "program": "The DFT code and BoltzTraP2 26.3.1", "known_error": "In our tests on 28 metals, its plasma frequencies missed the measured ones by 13% in the median and were mostly too high, most of all in the magnets Fe and FeSn, at 1.7 and 2.6 times the measured."}, "notes": ["BoltzTraP2 interpolated the bands from 1539 irreducible k-points. The sums over the Fermi surface are at 300 K, without spin–orbit coupling. The plasma frequency is Drude's, unscreened. All electrons are taken to have one mean free path λ, which isn't calculated. Correlations that make electrons heavier are left out.", "These are the figures of the magnetic order that is given, and can change much with that order.", "The remaining notes are on the crystal's structure and ground state.", "r²SCAN puts the magnetic metals Cr, Fe and Co too low in energy beside many of their compounds, so one that has been made can seem unstable, most of all where that element is among its competing phases.", "r²SCAN can give a metal moments that are too large, or that the real one lacks, and can choose the wrong order."], "caution": "The crystal's structure or ground state is in some doubt; see the notes after the results.", "values": {"plasma_frequency_eV": 4.76, "rms_fermi_velocity_1e5_m_per_s": 3.52, "resistivity_times_mean_free_path_1e-16_ohm_m2": 8.34, "lowest_plasma_frequency_eV": 3.83, "highest_plasma_frequency_eV": 5.16, "resistivity_times_mean_free_path_along_best_axis_1e-16_ohm_m2": 7.19, "resistivity_times_mean_free_path_along_worst_axis_1e-16_ohm_m2": 12.3, "spin_polarisation_of_current_percent": 3}, "structure": {"cell": {"a": 3.786, "c": 15.263}, "sites": [["Cr", "1a", 0, 0, 0], ["Mn", "1b", 0, 0, 0.5], ["Mn", "2g", 0, 0, 0.2502], ["Rh", "1c", 0.5, 0.5, 0], ["Rh", "1d", 0.5, 0.5, 0.5], ["Rh", "2h", 0.5, 0.5, 0.2489], ["Rh", "4i", 0, 0.5, 0.1218], ["Rh", "4i", 0, 0.5, 0.3747]], "relaxed_in": "r²SCAN", "starting_structure": "a calculated one from the Alexandria database"}, "ground_state": {"method": "r²SCAN", "program": "dft", "energy_above_hull_meV_per_atom": 8, "magnetic_order": "ferrimagnetic", "kind_of_order_is_decided_in_this_method": false}, "notes_on_the_results": {"notes": ["The plasma frequency is 5.16 eV in the ab plane and 3.83 along c, with a root mean square of 4.76.", "The resistivity times λ is 7.19 × 10⁻¹⁶ Ω m² in the ab plane and 12.3 along c, with a harmonic mean of 8.34.", "The mean plasma frequency is 3.42 eV for the majority spin and 3.31 eV for the minority spin, which add in squares. In these sums the two spins have 0.47 and 0.49 states per eV and atom, with root-mean-square velocities of 3.61 and 3.43 × 10⁵ m/s. With one relaxation time, the current's spin polarisation is 3%, in favour of the majority spin.", "The remaining notes are on the crystal's structure and ground state.", "The magnetic order is undecided, since the lowest states are too close to rank with confidence."]}, "run_times": {"this_property": ["r²SCAN single point with band energies, 20 runs (16 atoms, 972 k-points, spin-polarised): from 68 s (bands at 160 k-points) to 2.9 min (bands at 200 k-points) on 16 vCPUs (Intel Xeon), summing to 29 min.", "BoltzTraP2, band interpolation and Boltzmann transport, 5 runs (16 atoms): from 7 s (40 bands, 98 irreducible k-points) to 31 s (41 bands, 1,539 irreducible k-points) on 4 vCPUs (AMD EPYC), summing to 66 s.", "Together these used 7.9 vCPU-hours."]}}